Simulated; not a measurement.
{"defect": "a vacancy of O", "place": "1.2 Å into the amorphous HfO₂ from interface 2, amorphous La₂O₃ over amorphous HfO₂", "stack": "amorphous La₂O₃ on amorphous HfO₂", "series": ["the O vacancy in a stack of amorphous La₂O₃ on amorphous HfO₂, by its depth at interface 2, amorphous La₂O₃ over amorphous HfO₂"], "model": "The clean cell has 210 atoms and is 11.0 × 11.0 Å in the plane. It repeats 13 Å of amorphous La₂O₃ and 12 Å of amorphous HfO₂, with no vacuum. The periodic stack has 13 Å of amorphous La₂O₃ and 12 Å of amorphous HfO₂, with two abrupt interfaces and no hydrogen. Both glasses were melted and quenched together, with walls to keep their cations from mixing, on the learned potential NEP89, and then annealed on the learned potential PET-MAD, while a restraint kept the layers from polarising along the normal. This one was chosen from 8 that r²SCAN relaxed, by their energies, gaps, built-in fields and odd coordinations. r²SCAN aged it by keeping whichever of 280 local disturbances lowered it, and relaxed its atoms and its period at a fixed area. It is one model of many possible local structures.", "method": "Plane-wave PAW DFT in our DFT code, with waves that fade out about a cutoff of 510 eV and end at 561, the one k-point (¼, ¼, ¼) and 0.01 eV of Gaussian smearing. The meta-GGA r²SCAN and the screened hybrid HSE06 each relaxed all the atoms, at a fixed lattice. The learned potential PET-MAD, which knows no charge, relaxed 40 starts near this site and proposed 15 forms. Rough neutral single points, and then the relaxed states' orbitals, suggested which charges could be stable with the Fermi level between about -0.7 and 5.0 eV on HSE06's scale below. No charge past ±4 was tried, nor past ±2 in a cell that differs from the clean one only by an O atom or an added H. r²SCAN relaxed the likeliest forms, and some that were built by rule, with the charge +2, +1 or 0. In each charge that it held, it also relaxed any new form among the lowest two that another learned potential found from those forms and 32 or more distortions. That search had two rounds, whose starts and forms are counted together, repeats included. The second had more and other distortions, and handed up to twice as many forms to r²SCAN. HSE06 relaxed the lowest of them and further starts, with the charge +2, +1 or 0. Each charge's lowest state was then solved again, in every functional, with a free spin and a search for lower electronic states. A charge counts only if it stays at the defect. Its periodic images are removed by this study's own solution of Komsa and Pasquarello's model, with a Gaussian charge and a fitted dipole between layers of calculated permittivity, lined up at the far atoms. As a check, HSE06 relaxed each state again in a cell of twice the area, without that search. A layer's band edges are calculated apart, in the same functional on a k-mesh, and lined up by the potential at its inner atoms. They are the bulk material's, and lack a thin layer's confinement, though a monolayer's are those of the lone sheet. A crystal's have r²SCAN's shift from spin–orbit coupling, which nothing else has, and a glass's lie in the tails of its bands. No energy has vibrations or temperature.", "known_errors": "Against 10 measured levels of dangling bonds at Si and SiC under SiO₂, HSE06 was 0.58 eV off on average (28% of the gap). That failed our check, as it did no better between like cases than predicting no change. On Si its +1/0 levels were on average 0.31 eV too low (28%), and its 0/−1 levels 0.13 eV too high (12%). On SiC those of a C adatom over a second-layer C, which may not be the measured centre, were 2.01 eV too high (62%). Against 46 measured levels of main-group defects in bulk crystals, placed in the middle of such stacks' channels, HSE06 gave a value for 43, and was 0.13 eV off on average (7% of the gap). That missed our marks, but beat predicting no change between like cases. Against 24 measured levels of transition metals placed likewise, HSE06 was 0.18 eV off on average (13% of the gap). That passed our check. Against 9 measured levels in insulators, which are less surely assigned, HSE06 gave a value for 7, and was 0.54 eV off on average (8% of the insulator's calculated gap), mostly too low. That missed our marks, but beat predicting no change between like cases. Against 36 measured valence offsets at insulators, HSE06 was 0.73 eV off on average (36% of their size), mostly too low. That missed our marks, but beat predicting no change between like cases. HSE06's isotropic hyperfine couplings were a median of 22% from 9 measured ones. That missed our marks, but beat predicting no change between like cases. A 4×4 k-mesh moved r²SCAN's formation energies of seven defects by up to 0.03 eV (about 1%) in a stack on Si that is 12 Å wide, and a Si vacancy's by 0.18 eV (about 5%) in one of 11 Å. The search for forms had one round unless the method says two, and it can miss a lower one, above all in a glass. After one round, a harder search put some charge over 0.1 eV lower in r²SCAN in 18 of 70 random defects, by 0.55 eV on average (19% of those formation energies) and up to 1.3. After two, a third round did so in 8 of 50 others, by 0.47 eV on average (23% of those formation energies) and up to 1.0. A state with fewer than two unpaired electrons had our DFT code's light search for lower electronic states, and its standard one lowered none of 180 such states. In 139 defects, VASP's r²SCAN levels on the same structures differed by 0.02 eV on average (0.8% of the first layer's HSE06 gap).", "notes": ["No vacancy was annealed. An ionic glass can close up around an ionised one, so charge +2 may reach lower forms, which would raise its levels. In two bulk cells of amorphous IGZO, anneals gained 0.5 to 0.9 eV, though much of that may have been the glass's own ageing.", "A level within about 1 eV of an edge of amorphous HfO₂ may be that of a carrier which the glass traps by itself, beside the defect.", "In the cell of twice the area, the stack rearranged far from the defect in charge +2 and 0, so that gives no check."], "conventions": "Edges, levels and orbitals count from each functional's own valence edge of amorphous La₂O₃, where that layer comes nearest to the defect. A formation energy has the Fermi level there, and exchanges atoms with O₂ molecules. Atoms keep their numbers in the clean stack. The near atoms' places count from the defect's centre, with z across the layers. Each is at its periodic image nearest that, so a bond may cross the cell's edge. An IAO charge is an atom's charge in our DFT code's intrinsic atomic orbitals. A distortion includes any shift of whole layers against each other, which so small a cell can exaggerate.", "the_site_in_the_clean_stack_in_HSE06": {"atoms": [{"atom": "O175", "bonds_angstrom": ["Hf 2.156", "Hf 2.264", "Hf 2.278", "La 2.414"], "bond_angles_degrees": [88.4, 96.9, 101.2, 102.9, 133.7, 141.7], "iao_charge": -0.78}], "distances_between_its_neighbours_angstrom": [3.08, 3.47, 3.51, 3.62, 4.2, 4.29]}, "band_edges_eV": {"HSE06": {"amorphous La₂O₃": {"valence": 0.0, "conduction": 4.72}, "amorphous HfO₂": {"valence": -0.74, "conduction": 4.81}}, "HISS": {"amorphous La₂O₃": {"valence": 0.0, "conduction": 5.35}, "amorphous HfO₂": {"valence": -0.89, "conduction": 5.46}}, "TASK": {"amorphous La₂O₃": {"valence": 0.0, "conduction": 4.85}, "amorphous HfO₂": {"valence": -0.74, "conduction": 4.58}}, "r²SCAN": {"amorphous La₂O₃": {"valence": 0.0, "conduction": 3.73}, "amorphous HfO₂": {"valence": -0.65, "conduction": 3.79}}}, "lowest held charges as the Fermi level rises through the gap of amorphous La₂O₃": {"HSE06": ["+2", "0"], "HISS": ["+2", "0"], "TASK": ["+2", "0"], "r²SCAN": ["+2", "0"]}, "charge_transition_levels": [{"charges": "+2/+1", "eV": {"HSE06": 4.11, "HISS": 4.66, "TASK": 4.01, "r²SCAN": 3.38}, "against amorphous La₂O₃": {"in the gap": ["HSE06", "HISS", "TASK", "r²SCAN"]}, "in_HSE06": {"both_charges_can_be_the_lowest": false, "mass_weighted_distortion_angstrom_root_u": 11.6, "that without the shift of the whole amorphous La₂O₃ against the rest": 10.0, "note": "The two charges differ in their bonds, so the distortion and any relaxation energy include that rebonding, which may have a barrier.", "from the edges of amorphous La₂O₃, eV": {"over_valence": 4.11, "under_conduction": 0.62}, "from the edges of amorphous HfO₂, eV": {"over_valence": 4.85, "under_conduction": 0.71}, "at the fixed atoms of charge +1": {"vertical_level_eV": 2.53, "relaxation_energy_eV": 1.58}}}, {"charges": "+2/0", "eV": {"HSE06": 3.98, "HISS": 4.54, "TASK": 3.76, "r²SCAN": 3.29}, "against amorphous La₂O₃": {"in the gap": ["HSE06", "HISS", "TASK", "r²SCAN"]}, "in_HSE06": {"both_charges_can_be_the_lowest": true, "note": "The two charges differ in their bonds, so the distortion and any relaxation energy include that rebonding, which may have a barrier.", "from the edges of amorphous La₂O₃, eV": {"over_valence": 3.98, "under_conduction": 0.74}, "from the edges of amorphous HfO₂, eV": {"over_valence": 4.73, "under_conduction": 0.83}}}, {"charges": "+1/0", "eV": {"HSE06": 3.86, "HISS": 4.42, "TASK": 3.52, "r²SCAN": 3.21}, "against amorphous La₂O₃": {"in the gap": ["HSE06", "HISS", "TASK", "r²SCAN"]}, "in_HSE06": {"both_charges_can_be_the_lowest": false, "mass_weighted_distortion_angstrom_root_u": 17.3, "note": "The two charges differ in their bonds, so the distortion and any relaxation energy include that rebonding, which may have a barrier.", "note_on_the_distortion": "Its largest move is O194's, about 8 Å from the defect, and may be a rearrangement of the stack's own. The atoms within 5 Å of the defect give 9.5 Å√u.", "from the edges of amorphous La₂O₃, eV": {"over_valence": 3.86, "under_conduction": 0.86}, "from the edges of amorphous HfO₂, eV": {"over_valence": 4.61, "under_conduction": 0.95}, "at the fixed atoms of charge +1": {"vertical_level_eV": 4.77, "relaxation_energy_eV": 0.91}, "at the fixed atoms of charge 0": {"vertical_level_eV": 2.67, "relaxation_energy_eV": 1.19}}}], "U = E(q+1) + E(q−1) − 2E(q), in eV, by q": {"+1": {"HSE06": -0.24, "HISS": -0.24, "TASK": -0.49, "r²SCAN": -0.16}}, "charge_states": [{"charge": "+2", "formation_energy_eV": {"HSE06": -1.71, "HISS": -2.42, "r²SCAN": -0.07}, "in_HSE06": {"net_spin_moment_mu_B": 0, "atoms": [{"atom": "Hf129", "bonds_angstrom": {"O170": 1.991, "O192": 2.051, "O145": 2.091, "O45": 2.13, "O186": 2.153, "O89": 2.184}, "iao_charge": 1.55, "iao_charge_in_the_clean_stack": 1.56}, {"atom": "Hf118", "bonds_angstrom": {"O182": 2.03, "O153": 2.037, "O63": 2.049, "O170": 2.05, "O176": 2.08, "O89": 2.485}, "iao_charge": 1.52, "iao_charge_in_the_clean_stack": 1.52}, {"atom": "Hf94", "bonds_angstrom": {"O54": 1.953, "O90": 2.008, "O50": 2.024, "O145": 2.147, "O60": 2.24, "O153": 2.369}, "iao_charge": 1.46, "iao_charge_in_the_clean_stack": 1.47}, {"atom": "La27", "bonds_angstrom": {"O78": 2.227, "O188": 2.389, "O207": 2.486, "O41": 2.615, "O90": 2.694, "O182": 2.773}, "iao_charge": 1.19, "iao_charge_in_the_clean_stack": 1.18}, {"atom": "La5", "bonds_angstrom": {"O197": 2.29, "O50": 2.3, "O57": 2.369, "O53": 2.414, "O161": 2.522, "O60": 2.957}, "iao_charge": 1.1, "iao_charge_in_the_clean_stack": 1.11}, {"atom": "O153", "bonds_angstrom": {"Hf118": 2.037, "Hf110": 2.175, "Hf94": 2.369}, "bond_angles_degrees": [93.0, 109.2, 142.6], "iao_charge": -0.83, "iao_charge_in_the_clean_stack": -0.76}, {"atom": "La13", "bonds_angstrom": {"O204": 2.27, "O37": 2.32, "O69": 2.46, "O76": 2.564, "O44": 2.621, "O38": 2.638}, "iao_charge": 1.11, "iao_charge_in_the_clean_stack": 1.11}, {"atom": "O41", "bonds_angstrom": {"La25": 2.298, "La31": 2.543, "La27": 2.615, "La6": 2.644}, "bond_angles_degrees": [84.4, 87.9, 102.6, 108.9, 113.7, 148.0], "iao_charge": -0.75, "iao_charge_in_the_clean_stack": -0.76}], "distances_across_the_defect_angstrom": {"Hf129–Hf118": 3.25, "Hf129–Hf94": 3.73, "Hf94–La27": 3.85, "Hf118–Hf94": 4.17, "Hf118–La27": 4.18, "Hf129–La27": 5.14}, "new_bonds_angstrom": {"La24–O70": 2.64, "La25–O54": 2.96, "La26–O64": 2.64, "La27–O41": 2.62, "La27–O207": 2.49, "La35–O80": 2.84, "Hf94–O153": 2.37, "Hf108–O194": 2.35, "Hf110–O145": 2.67, "Hf128–O206": 2.41}, "broken_bonds_angstrom": {"La5–O153": 3.51, "La13–O41": 3.6, "La28–O64": 3.89, "Hf92–O194": 3.68, "Hf108–O208": 2.9, "Hf122–O153": 3.34}, "largest_move_of_a_host_atom_angstrom": {"within 5 Å": 1.15, "beyond": 0.88}, "included_correction_for_periodic_images_eV": 0.08, "near_atoms_angstrom": {"O153": [-1.32, -0.61, -0.05], "Hf94": [-1.05, 1.13, 1.53], "O170": [1.14, -0.32, -1.84], "Hf118": [-0.29, -1.73, -1.42], "O145": [-1.01, 2.07, -0.39], "O90": [0.94, 1.25, 1.75], "Hf129": [0.21, 1.44, -1.97], "O182": [1.11, -2.56, -0.21], "O89": [-1.48, 0.16, -2.51], "La27": [1.95, -1.23, 2.07], "Hf110": [-2.98, 0.38, -1.04], "O50": [-1.23, -0.19, 3.06], "O45": [1.95, 2.44, -1.27], "O60": [-3.2, 0.85, 0.97], "O187": [3.55, 0.17, -1.07], "O63": [-1.58, -3.3, -1.17], "O54": [-1.55, 2.6, 2.72], "O78": [0.75, -2.95, 2.81], "O176": [-0.56, -2.46, -3.35], "O186": [-0.23, 3.51, -2.33], "O192": [0.28, 1.35, -4.01], "O188": [3.58, -2.32, 0.71], "O161": [-2.25, -3.41, 1.53], "La5": [-3.14, -1.44, 2.83], "O41": [1.74, -0.07, 4.41], "La25": [0.89, 2.07, 4.3], "La31": [-0.16, -1.68, 4.93], "O53": [-4.74, -2.19, 1.19], "O207": [3.86, -1.96, 3.48], "O197": [-2.58, -2.34, 4.86], "La6": [4.34, 0.33, 4.16], "O57": [-4.36, -0.08, 4.34], "O76": [4.46, -0.86, 6.25], "O44": [4.35, 2.24, 6.06], "O204": [0.98, 1.7, 7.89], "La13": [3.01, 0.69, 7.69], "O69": [2.09, -1.25, 8.88], "O38": [3.38, 3.03, 8.86], "O37": [4.72, 0.07, 9.13]}}, "higher_forms_without_the_electronic_search": {"HSE06": [{"eV_higher": 0.09, "net_spin_moment_mu_B": 0, "new_bonds_angstrom": {"La26–O64": 2.63, "La27–O41": 2.57, "La27–O207": 2.44, "La35–O80": 2.82, "Hf108–O194": 2.36, "Hf110–O145": 2.32, "Hf125–O139": 2.43, "Hf128–O206": 2.39}, "broken_bonds_angstrom": {"La13–O41": 3.57, "La23–O44": 3.22, "La28–O64": 3.89, "Hf92–O194": 3.67, "Hf108–O208": 2.89, "Hf125–O145": 3.31}}], "r²SCAN": [{"eV_higher": 0.08, "net_spin_moment_mu_B": 0, "new_bonds_angstrom": {"La26–O64": 2.64, "La27–O41": 2.63, "La27–O207": 2.47, "La35–O80": 2.82, "Hf108–O194": 2.37, "Hf110–O145": 2.33, "Hf125–O139": 2.41, "Hf128–O206": 2.41}, "broken_bonds_angstrom": {"La13–O41": 3.49, "La23–O44": 3.2, "La28–O64": 3.86, "Hf92–O194": 3.66, "Hf108–O208": 2.9, "Hf125–O145": 3.31}}, {"eV_higher": 0.12, "net_spin_moment_mu_B": 0, "new_bonds_angstrom": {"La24–O70": 2.57, "La25–O54": 3.0, "La27–O41": 2.66, "La27–O207": 2.5, "Hf94–O153": 2.39, "Hf110–O145": 2.68}, "broken_bonds_angstrom": {"La5–O153": 3.44, "La13–O41": 3.52, "Hf122–O153": 3.3}}]}}, {"charge": "+1", "formation_energy_eV": {"HSE06": 2.4, "HISS": 2.24, "r²SCAN": 3.31}, "in_HSE06": {"net_spin_moment_mu_B": 1, "atoms": [{"atom": "Hf129", "bonds_angstrom": {"O170": 2.004, "O145": 2.088, "O45": 2.119, "O192": 2.138, "O186": 2.21, "O89": 2.215}, "iao_charge": 1.39, "iao_charge_in_the_clean_stack": 1.56}, {"atom": "Hf118", "bonds_angstrom": {"O182": 2.066, "O170": 2.067, "O176": 2.081, "O153": 2.094, "O63": 2.101, "O89": 2.379}, "iao_charge": 1.42, "iao_charge_in_the_clean_stack": 1.52}, {"atom": "Hf94", "bonds_angstrom": {"O54": 1.921, "O90": 1.995, "O50": 2.024, "O145": 2.069, "O60": 2.307}, "iao_charge": 1.4, "iao_charge_in_the_clean_stack": 1.47}, {"atom": "La27", "bonds_angstrom": {"O78": 2.199, "O188": 2.407, "O207": 2.557, "O41": 2.577, "O182": 2.819, "O90": 2.936}, "iao_charge": 1.15, "iao_charge_in_the_clean_stack": 1.18}, {"atom": "La13", "bonds_angstrom": {"O204": 2.27, "O37": 2.309, "O69": 2.474, "O44": 2.593, "O76": 2.597, "O38": 2.624}, "iao_charge": 1.1, "iao_charge_in_the_clean_stack": 1.11}, {"atom": "O41", "bonds_angstrom": {"La25": 2.305, "La31": 2.536, "La27": 2.577, "La6": 2.669}, "bond_angles_degrees": [86.2, 87.6, 100.2, 109.5, 115.4, 149.4], "iao_charge": -0.76, "iao_charge_in_the_clean_stack": -0.76}, {"atom": "La28", "bonds_angstrom": {"O49": 2.375, "O71": 2.436, "O166": 2.46, "O69": 2.491, "O87": 2.536, "O43": 2.667}, "iao_charge": 1.19, "iao_charge_in_the_clean_stack": 1.21}, {"atom": "O64", "bonds_angstrom": {"La21": 2.21, "La17": 2.351, "La35": 2.5, "La26": 2.641}, "bond_angles_degrees": [92.7, 95.4, 97.5, 98.6, 117.4, 144.5], "iao_charge": -0.66, "iao_charge_in_the_clean_stack": -0.69}], "distances_across_the_defect_angstrom": {"Hf129–Hf118": 3.18, "Hf129–Hf94": 3.66, "Hf94–La27": 3.92, "Hf118–La27": 4.21, "Hf118–Hf94": 4.38, "Hf129–La27": 4.94}, "new_bonds_angstrom": {"La26–O64": 2.64, "La27–O41": 2.58, "La27–O207": 2.56, "La35–O80": 2.84, "Hf108–O194": 2.39, "Hf128–O206": 2.42}, "broken_bonds_angstrom": {"La13–O41": 3.62, "La28–O64": 3.9, "Hf92–O194": 3.64, "Hf108–O208": 2.85}, "largest_move_of_a_host_atom_angstrom": {"within 5 Å": 0.65, "beyond": 0.84}, "hirshfeld_spins": {"Hf129": 0.26, "Hf118": 0.2, "Hf94": 0.12, "La27": 0.08}, "hyperfine_couplings_MHz": [{"atom": "Hf129", "isotope": "Hf-177", "isotropic": 67.5, "principal_values": [57.8, 63.1, 81.6]}, {"atom": "La27", "isotope": "La-139", "isotropic": 69.4, "principal_values": [63.0, 64.3, 80.9]}, {"atom": "Hf118", "isotope": "Hf-177", "isotropic": 43.8, "principal_values": [36.1, 39.1, 56.3]}, {"atom": "O153", "isotope": "O-17", "isotropic": -30.4, "principal_values": [-44.7, -23.3, -23.2]}], "localised_orbitals": [{"eV": 2.92, "spin": "up", "filling": 1.0, "share_on_the_near_atoms": 0.88, "largest_shares": {"Hf129": 0.2, "Hf118": 0.14, "O170": 0.1, "O153": 0.09}}, {"eV": 4.62, "spin": "down", "filling": 0.0, "share_on_the_near_atoms": 0.74, "largest_shares": {"Hf129": 0.17, "Hf118": 0.11, "Hf94": 0.07, "O153": 0.07}}], "included_correction_for_periodic_images_eV": 0.01, "near_atoms_angstrom": {"Hf118": [-0.42, -1.74, -1.41], "Hf129": [0.23, 1.34, -1.86], "O170": [1.1, -0.46, -1.98], "Hf94": [-1.03, 1.4, 1.58], "O145": [-0.93, 2.17, -0.34], "O153": [-2.06, -1.29, -0.19], "O90": [0.93, 1.61, 1.93], "O182": [1.05, -2.58, -0.23], "O89": [-1.52, 0.11, -2.43], "La27": [1.89, -1.16, 2.06], "O50": [-1.17, -0.07, 2.96], "O45": [1.95, 2.41, -1.25], "Hf110": [-3.15, 0.24, -1.11], "O60": [-3.16, 0.9, 0.86], "O187": [3.48, 0.16, -1.1], "O63": [-1.5, -3.54, -1.24], "O78": [0.71, -2.85, 2.83], "O186": [-0.25, 3.44, -2.37], "O192": [0.25, 1.25, -3.99], "O176": [-0.61, -2.46, -3.35], "O54": [-1.69, 2.8, 2.72], "O188": [3.53, -2.32, 0.72], "O41": [1.8, -0.04, 4.38], "La25": [1.06, 2.15, 4.38], "La31": [-0.13, -1.58, 4.93], "O207": [3.89, -1.9, 3.47], "La6": [4.42, 0.35, 4.09], "O76": [4.56, -0.79, 6.21], "O44": [4.37, 2.29, 6.08], "O204": [1.03, 1.74, 7.85], "La13": [3.06, 0.73, 7.68], "O69": [2.1, -1.21, 8.88], "O38": [3.42, 3.04, 8.88], "O71": [-1.07, 0.06, 10.18], "O37": [4.73, 0.09, 9.14], "O43": [0.68, -3.31, 10.57], "La35": [-1.22, -2.46, -10.77], "La28": [1.06, -0.72, 11.08], "La21": [-3.01, -1.01, 10.78], "O87": [1.35, -1.08, -11.28], "O49": [2.19, 1.37, 11.12], "O166": [3.22, -1.79, 11.53], "O64": [-2.17, -2.79, 11.8], "La17": [-0.99, -4.8, 11.48], "La26": [-4.43, -3.93, -12.33]}}, "change of HSE06's formation energy in a cell of twice the area, eV": 0.08, "higher_forms_without_the_electronic_search": {"r²SCAN": [{"eV_higher": 0.04, "net_spin_moment_mu_B": 1, "new_bonds_angstrom": {"La27–O41": 2.63, "La27–O207": 2.57}, "broken_bonds_angstrom": {"La13–O41": 3.53}}]}}, {"charge": "0", "formation_energy_eV": {"HSE06": 6.26, "HISS": 6.66, "r²SCAN": 6.52}, "in_HSE06": {"net_spin_moment_mu_B": 0, "atoms": [{"atom": "Hf129", "bonds_angstrom": {"O170": 2.018, "O145": 2.102, "O45": 2.106, "O89": 2.23, "O186": 2.254, "O192": 2.271}, "iao_charge": 1.29, "iao_charge_in_the_clean_stack": 1.56}, {"atom": "Hf118", "bonds_angstrom": {"O170": 2.073, "O182": 2.093, "O153": 2.097, "O176": 2.099, "O63": 2.122, "O89": 2.306}, "iao_charge": 1.35, "iao_charge_in_the_clean_stack": 1.52}, {"atom": "Hf94", "bonds_angstrom": {"O54": 1.952, "O90": 2.005, "O50": 2.036, "O145": 2.053, "O60": 2.361}, "iao_charge": 1.35, "iao_charge_in_the_clean_stack": 1.47}, {"atom": "La27", "bonds_angstrom": {"O78": 2.218, "O188": 2.424, "O182": 2.426, "O90": 2.737, "O50": 3.065}, "iao_charge": 0.99, "iao_charge_in_the_clean_stack": 1.18}], "distances_across_the_defect_angstrom": {"Hf129–Hf118": 3.1, "Hf129–Hf94": 3.49, "Hf94–La27": 3.52, "Hf118–La27": 3.67, "Hf118–Hf94": 4.27, "Hf129–La27": 4.3}, "largest_move_of_a_host_atom_angstrom": {"within 5 Å": 0.12, "beyond": 0.06}, "localised_orbitals": [{"eV": 2.97, "spin": "both", "filling": 1.0, "share_on_the_near_atoms": 0.89, "largest_shares": {"Hf129": 0.21, "Hf118": 0.14, "La27": 0.12, "Hf94": 0.11}}], "included_correction_for_periodic_images_eV": 0.0, "near_atoms_angstrom": {"Hf129": [0.2, 1.3, -1.76], "Hf118": [-0.51, -1.69, -1.4], "Hf94": [-0.97, 1.37, 1.53], "O170": [1.05, -0.5, -2.07], "La27": [1.57, -1.07, 1.56], "O145": [-0.86, 2.34, -0.28], "O153": [-2.2, -1.36, -0.21], "O90": [0.98, 1.57, 1.99], "O182": [1.01, -2.57, -0.26], "O89": [-1.56, 0.1, -2.41], "O50": [-1.05, -0.16, 2.86], "O45": [1.93, 2.38, -1.23], "O60": [-3.17, 0.89, 0.82], "Hf110": [-3.22, 0.21, -1.13], "O187": [3.42, 0.12, -1.08], "O78": [0.72, -2.76, 2.72], "O63": [-1.52, -3.55, -1.25], "O186": [-0.27, 3.41, -2.4], "O176": [-0.68, -2.43, -3.36], "O192": [0.23, 1.2, -4.03], "O54": [-1.73, 2.76, 2.67], "O188": [3.46, -2.34, 0.72]}}}], "to_add_to_HSE06's_formation_energies_eV": {"with O from amorphous HfO₂ that is in equilibrium with the element Hf": -5.2}, "agreement_of_the_functionals": {"formation_energies_of_one_sign": "3 of 3"}, "run_times": ["r²SCAN relaxation in our DFT code, 19 runs (209 to 210 atoms): 86 to 1,064 s each on 16 vCPUs (AMD EPYC, AMD EPYC 9755, Intel Xeon).", "search of the defect's forms with the learned potential PET-MAD, 2 runs (209 atoms): 190 to 236 s each on 16 vCPUs (Intel Xeon).", "r²SCAN single point with a search for lower states in our DFT code, 4 runs (209 to 210 atoms): 409 to 1,216 s each on 16 vCPUs (AMD EPYC, Intel Xeon).", "r²SCAN rough single points on the proposed forms in our DFT code, 4 runs (209 atoms): 198 to 393 s each on 16 vCPUs (AMD EPYC, Intel Xeon).", "relaxations with a learned potential, and not DFT, 6 runs (209 atoms): 9 to 17 s each on one shared H100.", "HSE06 relaxation in our DFT code, 2 runs (210 to 420 atoms): 26 to 34 s each on one H200.", "HSE06 single point with a search for lower states in our DFT code (210 atoms): 53 s on one H200.", "HSE06 relaxation in our DFT code, 3 runs (209 atoms): 905 to 1,139 s each on 16 vCPUs (AMD EPYC, Intel Xeon 6975P-C).", "HSE06 relaxation in our DFT code (209 atoms): 845 s on 32 vCPUs (AMD EPYC).", "HSE06 single point with a search for lower states in our DFT code, 6 runs (209 atoms): 1,043 to 9,378 s each on 32 vCPUs (AMD EPYC, Intel Xeon).", "HISS single point with a search for lower states in our DFT code, 3 runs (209 atoms): 1,276 to 1,554 s each on 32 vCPUs (AMD EPYC, Intel Xeon).", "HISS single point with a search for lower states in our DFT code (210 atoms): 81 s on one H200.", "TASK single point with a search for lower states in our DFT code, 4 runs (209 to 210 atoms): 364 to 1,136 s each on 16 vCPUs (AMD EPYC, Intel Xeon).", "HSE06 relaxation in our DFT code, 3 runs (419 atoms): 73 to 147 s each on one H100."]}